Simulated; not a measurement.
{"formula": "Ba3Sr2In2", "space_group": "R-3m", "property": "orbital make-up of the electronic states", "method": {"name": "r²SCAN, with Löwdin's projections of the states", "program": "our DFT code", "known_error": "In our tests on 61 crystals, our DFT code and VASP agreed within 0.05 eV on a centre and 1 point on a share nine times in ten, but another choice of orbitals often changes a share by 10 to 60% of itself, and typically moves a centre by 0.1 eV, or by 0.3 for an early metal's d and 0.7 for a metal's p."}, "notes": ["Our DFT code projects the states on free atoms' orbitals, made orthogonal by Löwdin's method, and our own script averages over energy, so counts and shares are approximate.", "A shell's centre is the mean energy of the middle 80% of its filled states, over all its element's atoms, and its marks are the means around their 10% and 90% points. Its count includes its share of the bonds, so a formally empty shell has one too.", "Energies are from the Fermi level, and states are counted down to −17 eV. A shell may have gaps between its marks, so its centre is a mean and needn't be a level. Weight in a distant band can pull a mark far out, and the centre too.", "Densities of states are of both spins, and are converged to about 5%, except beside narrow peaks and in dips. Those at the Fermi level are averaged over about 0.1 eV, so beside a steep edge they take in its tail.", "The rest of the states lies in shells that aren't named, such as most elements' outer s, or in no orbital, as between the atoms. Most metals' empty p shells aren't projected on, so their neighbours' counts and shares take in part of that weight.", "The empty d shells of Ba and Sr are projected on for the shares, and not for the counts.", "The d shells of Ba and Sr are wide enough to take in part of the neighbours' states, so their weight at the Fermi level can be too high.", "These states are calculated without spin–orbit coupling, which would split Ba 5p and In 5p.", "The remaining notes are on the crystal's structure and ground state.", "r²SCAN can give a metal moments that are too large, or that the real one lacks, and can choose the wrong order."], "values": {"filled_shells": {"Ba 5p": {"electrons_per_atom": 6.0, "centre_eV": -14.45, "lower_mark_eV": -14.7, "upper_mark_eV": -14.1}, "In 5s": {"electrons_per_atom": 1.6, "centre_eV": -4.79, "lower_mark_eV": -5.1, "upper_mark_eV": -3.9}, "In 5p": {"electrons_per_atom": 3.7, "centre_eV": -0.7, "lower_mark_eV": -1.6, "upper_mark_eV": -0.1}}, "states_at_the_fermi_level_per_eV_per_atom": 0.8, "mean_states_per_eV_per_atom_in_ranges_from_the_fermi_level": {"−1.5 to 0 eV": 0.96, "−0.3 to 0 eV": 1.54, "0 to 0.3 eV": 0.46, "0 to 1.5 eV": 0.91}, "shares_at_the_fermi_level_percent": {"In 5p": 45, "Ba 5d": 27, "Sr 4d": 20, "In 5s": 1, "the rest": 8}, "states_at_the_fermi_level_per_eV_per_atom_of_its_element": {"Ba 5d": 0.51, "Sr 4d": 0.55, "In 5s": 0.019, "In 5p": 1.26}}, "structure": {"cell": {"a": 5.956, "c": 29.505}, "sites": [["Ba", "3a", 0, 0, 0], ["Ba", "6c", 0, 0, 0.1365], ["Sr", "6c", 0, 0, 0.3913], ["In", "6c", 0, 0, 0.2615]], "relaxed_in": "r²SCAN", "starting_structure": "a calculated one from the Alexandria database"}, "ground_state": {"method": "r²SCAN", "program": "our DFT code", "energy_above_hull_meV_per_atom": 28, "magnetic_order": "ferromagnetic"}, "notes_on_the_results": {"notes": ["Within 1.5 eV of the Fermi level the density of states, per eV and atom and averaged over about 0.1 eV, is highest (1.76) at −0.20 eV. It stays above half of that from −0.68 to −0.03 eV. Within 1.5 eV of the Fermi level it is lowest (0.20) at +0.30 eV."]}, "run_times": {"this_property": ["Our DFT code, r²SCAN single point with density of states, 8 runs (7 atoms, 13×13×13 k-mesh for the density of states, spin-polarised): from 81 s (7×7×7 k-mesh) to 3.0 min (11×11×11 k-mesh) on 16 vCPUs (AMD EPYC), summing to 16 min.", "Of these, the runs added for the analysis of the shells (methods run: r²SCAN) used 2.0 vCPU-hours.", "Of these, the runs added for the analysis of the Fermi level (methods run: r²SCAN) used 2.3 vCPU-hours.", "A calculation may also rest on runs that weren't added for it."]}}